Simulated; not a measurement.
{"series": "The cleavage of C49 crystals on (0 1 0)", "what_changes": "the crystal", "about": "These values are gathered from the members' own records, and the series may have further members that aren't given here. A pair of members is compared in the methods that have both. The methods disagree on it if two put it in opposite orders, each by more than any stated margin, and it's otherwise too close to tell if one is within that margin. Signs are counted likewise. A percentage is null where the mean size is within the margin. Agreement between methods doesn't show that they're right.", "quantities": [{"quantity": "the lowest relaxed work of separation, in J/m²", "methods_and_checks": ["The work of separation is the energy to part the crystal at a cut, per unit area, and so is the sum of the two new faces' energies. The rigid one moves the two sides apart with no atom relaxed, and the traction is its slope with the opening. r²SCAN relaxed a member in VASP 6.6.1 (a patched build), and any other functional is a single point on its structures, strained to its own lattice but for HSE06 and r²SCAN+rVV10. The main method missed its check against published measurements, most of them taken from abstracts or at second hand: Griffith's toughness was off by 64% (1.3 MPa√m) at the median of 12 measured planes of metallic crystals, and too low in 9, as plastic flow adds to the real one, and the order was right in 60% of the pairs whose measurements differ by over 30%. The plane of lowest toughness was one that is seen to cleave most readily in 36 of 47 crystals."], "members": [{"member": "TiSi2", "r2SCAN": 3.62, "PBEsol": 3.84, "RPBE": 3.1, "r2SCAN+rVV10": 4.07}, {"member": "ZrSi2", "r2SCAN": 3.12, "PBEsol": 3.56, "RPBE": 2.73, "r2SCAN+rVV10": 3.57}, {"member": "HfSi2", "r2SCAN": 3.32, "PBEsol": 3.75, "RPBE": 2.85, "r2SCAN+rVV10": 3.8}], "agreement": {"margin": 0.03, "all methods": {"on_each_member's_sign": {"agree": 3, "disagree": 0}, "on_each_pair's_order": {"agree": 3, "disagree": 0}}, "PBEsol against r2SCAN": {"on_each_member's_sign": {"agree": 3, "disagree": 0}, "on_each_pair's_order": {"agree": 3, "disagree": 0}, "mean_difference": 0.363, "mean_absolute_difference_as_percent_of_the_mean_size": 10.8, "mean_absolute_difference_in_changes_between_members_as_percent_of_their_mean_size": 44.0}, "RPBE against r2SCAN": {"on_each_member's_sign": {"agree": 3, "disagree": 0}, "on_each_pair's_order": {"agree": 3, "disagree": 0}, "mean_difference": -0.46, "mean_absolute_difference_as_percent_of_the_mean_size": 13.7, "mean_absolute_difference_in_changes_between_members_as_percent_of_their_mean_size": 26.0}, "r2SCAN+rVV10 against r2SCAN": {"on_each_member's_sign": {"agree": 3, "disagree": 0}, "on_each_pair's_order": {"agree": 3, "disagree": 0}, "mean_difference": 0.46, "mean_absolute_difference_as_percent_of_the_mean_size": 13.7, "mean_absolute_difference_in_changes_between_members_as_percent_of_their_mean_size": 6.0}}}, {"quantity": "the rigid work of separation, in J/m²", "methods_and_checks": ["The work of separation is the energy to part the crystal at a cut, per unit area, and so is the sum of the two new faces' energies. The rigid one moves the two sides apart with no atom relaxed, and the traction is its slope with the opening. r²SCAN relaxed a member in VASP 6.6.1 (a patched build), and any other functional is a single point on its structures, strained to its own lattice but for HSE06 and r²SCAN+rVV10. The main method missed its check against published measurements, most of them taken from abstracts or at second hand: Griffith's toughness was off by 64% (1.3 MPa√m) at the median of 12 measured planes of metallic crystals, and too low in 9, as plastic flow adds to the real one, and the order was right in 60% of the pairs whose measurements differ by over 30%. The plane of lowest toughness was one that is seen to cleave most readily in 36 of 47 crystals."], "members": [{"member": "TiSi2", "r2SCAN": 3.7, "PBEsol": 3.93, "RPBE": 3.18, "r2SCAN+rVV10": 4.16}, {"member": "ZrSi2", "r2SCAN": 3.91, "PBEsol": 4.09, "RPBE": 3.38, "r2SCAN+rVV10": 4.34}, {"member": "HfSi2", "r2SCAN": 3.82, "PBEsol": 3.98, "RPBE": 3.26, "r2SCAN+rVV10": 4.28}], "agreement": {"margin": 0.03, "all methods": {"on_each_member's_sign": {"agree": 3, "disagree": 0}, "on_each_pair's_order": {"agree": 3, "disagree": 0}}, "PBEsol against r2SCAN": {"on_each_member's_sign": {"agree": 3, "disagree": 0}, "on_each_pair's_order": {"agree": 3, "disagree": 0}, "mean_difference": 0.19, "mean_absolute_difference_as_percent_of_the_mean_size": 5.0, "mean_absolute_difference_in_changes_between_members_as_percent_of_their_mean_size": 33.3}, "RPBE against r2SCAN": {"on_each_member's_sign": {"agree": 3, "disagree": 0}, "on_each_pair's_order": {"agree": 3, "disagree": 0}, "mean_difference": -0.537, "mean_absolute_difference_as_percent_of_the_mean_size": 14.1, "mean_absolute_difference_in_changes_between_members_as_percent_of_their_mean_size": 19.0}, "r2SCAN+rVV10 against r2SCAN": {"on_each_member's_sign": {"agree": 3, "disagree": 0}, "on_each_pair's_order": {"agree": 3, "disagree": 0}, "mean_difference": 0.45, "mean_absolute_difference_as_percent_of_the_mean_size": 11.8, "mean_absolute_difference_in_changes_between_members_as_percent_of_their_mean_size": 14.3}}}, {"quantity": "the peak of the rigid traction, in GPa", "methods_and_checks": ["The work of separation is the energy to part the crystal at a cut, per unit area, and so is the sum of the two new faces' energies. The rigid one moves the two sides apart with no atom relaxed, and the traction is its slope with the opening. r²SCAN relaxed a member in VASP 6.6.1 (a patched build), and any other functional is a single point on its structures, strained to its own lattice but for HSE06 and r²SCAN+rVV10. The main method missed its check against published measurements, most of them taken from abstracts or at second hand: Griffith's toughness was off by 64% (1.3 MPa√m) at the median of 12 measured planes of metallic crystals, and too low in 9, as plastic flow adds to the real one, and the order was right in 60% of the pairs whose measurements differ by over 30%. The plane of lowest toughness was one that is seen to cleave most readily in 36 of 47 crystals."], "members": [{"member": "TiSi2", "r2SCAN": 28.8, "PBEsol": 29.4, "RPBE": 25.8, "r2SCAN+rVV10": 29.7}, {"member": "ZrSi2", "r2SCAN": 29.2, "PBEsol": 29.9, "RPBE": 26.5, "r2SCAN+rVV10": 30.0}, {"member": "HfSi2", "r2SCAN": 28.8, "PBEsol": 29.3, "RPBE": 25.7, "r2SCAN+rVV10": 29.7}], "agreement": {"margin": 0.3, "all methods": {"on_each_member's_sign": {"agree": 3, "disagree": 0}, "on_each_pair's_order": {"agree": 0, "disagree": 0, "too_close_to_tell": 3}}, "PBEsol against r2SCAN": {"on_each_member's_sign": {"agree": 3, "disagree": 0}, "on_each_pair's_order": {"agree": 2, "disagree": 0, "too_close_to_tell": 1}, "mean_difference": 0.6, "mean_absolute_difference_as_percent_of_the_mean_size": 2.1, "mean_absolute_difference_in_changes_between_members_as_percent_of_their_mean_size": null}, "RPBE against r2SCAN": {"on_each_member's_sign": {"agree": 3, "disagree": 0}, "on_each_pair's_order": {"agree": 2, "disagree": 0, "too_close_to_tell": 1}, "mean_difference": -2.93, "mean_absolute_difference_as_percent_of_the_mean_size": 10.1, "mean_absolute_difference_in_changes_between_members_as_percent_of_their_mean_size": null}, "r2SCAN+rVV10 against r2SCAN": {"on_each_member's_sign": {"agree": 3, "disagree": 0}, "on_each_pair's_order": {"agree": 0, "disagree": 0, "too_close_to_tell": 3}, "mean_difference": 0.867, "mean_absolute_difference_as_percent_of_the_mean_size": 3.0, "mean_absolute_difference_in_changes_between_members_as_percent_of_their_mean_size": null}}}, {"quantity": "Griffith's toughness at its least, in MPa√m", "methods_and_checks": ["The work of separation is the energy to part the crystal at a cut, per unit area, and so is the sum of the two new faces' energies. The rigid one moves the two sides apart with no atom relaxed, and the traction is its slope with the opening. r²SCAN relaxed a member in VASP 6.6.1 (a patched build), and any other functional is a single point on its structures, strained to its own lattice but for HSE06 and r²SCAN+rVV10. The main method missed its check against published measurements, most of them taken from abstracts or at second hand: Griffith's toughness was off by 64% (1.3 MPa√m) at the median of 12 measured planes of metallic crystals, and too low in 9, as plastic flow adds to the real one, and the order was right in 60% of the pairs whose measurements differ by over 30%. The plane of lowest toughness was one that is seen to cleave most readily in 36 of 47 crystals."], "members": [{"member": "TiSi2", "r2SCAN": 0.89}, {"member": "ZrSi2", "r2SCAN": 0.8}, {"member": "HfSi2", "r2SCAN": 0.84}]}]}